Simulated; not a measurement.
{"formula": "SrFeCmRuO6", "space_group": "Pc", "property": "altermagnetism and spin splitting", "method": {"name": "r²SCAN+U (U = 2.5 eV on Fe)", "program": "dft", "known_error": "Its classing of a given order agreed with a second analysis for all 137 antiferromagnets in our tests, so it is as sure as the calculated order and structure."}, "notes": ["These values belong to the calculated collinear order, which may well not be the real one, and another order would have others.", "In the calculated order, spins are opposed in all of the Cm–Ru pairs at 3.18 Å and in all of the Cm–Fe pairs at 3.20 Å. The real crystal's pattern can be another.", "The values leave out spin–orbit coupling.", "The remaining notes are on the crystal's structure and ground state.", "Nearly all the compounds of Cm from which the hull is built are copies of like elements' compounds, so a missing competing phase is likelier than usual.", "The magnetic orders were compared without spin–orbit coupling, which is strong on Ru, and can change which is lowest.", "r²SCAN+U can choose the wrong magnetic order, or give one to a crystal that really has none."], "caution": "The crystal's structure or ground state is in some doubt; see the notes after the results.", "structure": {"cell": {"a": 5.469, "b": 5.601, "c": 9.545, "beta": 124.59}, "sites": [["Sr", "2a", 0, 0.2151, 0], ["Fe", "2a", 0.2595, 0.2418, 0.7507], ["Cm", "2a", 0.5178, 0.3073, 0.5014], ["Ru", "2a", 0.7577, 0.2451, 0.2511], ["O", "2a", 0.0986, 0.2356, 0.5031], ["O", "2a", 0.4441, 0.2715, 1.0008], ["O", "2a", 0.5079, 0.0528, 0.2957], ["O", "2a", 0.574, 0.4687, 0.7896], ["O", "2a", 0.9113, 0.0527, 0.7059], ["O", "2a", 0.9994, 0.462, 0.2186]], "relaxed_in": "r²SCAN+U (U = 2.5 eV on Fe)", "starting_structure": "a guess, made by putting other elements into another crystal's structure, with its cell estimated from like compounds, by learned potentials and a fit to DFT's volumes"}, "values": {"is_altermagnet": false, "largest_spin_moment_within_a_sphere_μB": 6.38, "best_other_order_less_best_altermagnet_meV_per_magnetic_atom": -25}, "ground_state": {"method": "r²SCAN+U", "program": "dft", "energy_above_hull_meV_per_atom": 20, "magnetic_order": "antiferromagnetic"}, "notes_on_the_results": {"notes": ["It isn't an altermagnet, since a translation takes one spin's atoms to the other's, which makes the two spins' bands the same at every k-point. Of the orders that were searched, the best altermagnet lies 25 meV per Fe or Cm or Ru atom higher. That compares the best order of each sort on the structure and k-points of the search's rougher runs, and so leaves out what each gains by relaxing.", "The remaining notes are on the crystal's structure and ground state.", "The ground state's band edges weren't searched for again with spin–orbit coupling, so its gap with that may be too wide.", "The crystal has moments on Ru, which has no U, and in our tests on such compounds the gap in r²SCAN+U was typically a third of HSE06's."]}}